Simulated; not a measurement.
{"formula": "BaBiO3", "space_group": "Pm-3m", "property": "electron–phonon coupling and superconductivity", "method": {"name": "An attempt at harmonic phonons and their coupling to the electrons by linear response in r²SCAN, without spin–orbit coupling", "program": "dft", "known_error": "In our tests, several metals that have been made had an imaginary phonon in PBEsol, and of the 48 that didn't, three had one in r²SCAN."}, "caution": "The crystal's structure or ground state is in some doubt; see the notes after the results.", "structure": {"cell": {"a": 4.369}, "sites": [["Ba", "1a", 0, 0, 0], ["Bi", "1b", 0.5, 0.5, 0.5], ["O", "3c", 0, 0.5, 0.5]], "relaxed_in": "r²SCAN", "starting_structure": "a calculated one from the Materials Project"}, "values": {"electron_phonon_coupling_lambda": null, "superconducting_temperature_K": null}, "ground_state": {"method": "r²SCAN", "program": "dft", "energy_above_hull_meV_per_atom": 27, "magnetic_order": "none"}, "notes_on_the_results": {"notes": ["No value is given. In r²SCAN it has an imaginary harmonic phonon, of 18.4i meV at q = (0.33, 0.33, 0.33) in the reciprocal axes of the cell that is given. The crystal may distort, or be held by its atoms' own motion, or the functional may be wrong. In that phonon, O has 100% of the atoms' mean square displacement. Of the mean square motion between O and its nearest neighbours (Bi), 94% is along the bonds and the rest across them. Spin–orbit coupling is left out, which may matter with Bi.", "The remaining notes are on the crystal's structure and ground state.", "The crystal lies 27 meV per atom above another structure of this formula, a measured one (COD 2100570) in space group C2/m.", "By the formula's charges, its Bi has a partly filled s shell, so in the real crystal those ions may split into two valences and open a gap. In our tests BaBiO₃, SrBiO₃ and BiO₂ were metals with one Bi site, but had gaps in lower forms with two."]}, "run_times": {"this_property": ["r²SCAN single point, 2 runs (5 atoms): 3 s (108 k-points) and 7 s (11×11×11 k-mesh) on 4 vCPUs (Intel Xeon 6975P-C).", "r²SCAN relaxation (5 atoms, 500 k-points, 4 steps): 3 s on 4 vCPUs (AMD EPYC 9R45).", "r²SCAN DFPT electron–phonon coupling with its ground state, Boltzmann resistivity and Eliashberg equations, stopped early after an imaginary phonon (5 atoms, 9×9×9 k-mesh, 3×3×3 q-mesh): 62 s on 16 vCPUs (AMD EPYC).", "Together these used 17 vCPU-minutes."]}}